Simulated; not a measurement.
{"formula": "RhPt3B2", "space_group": "Pm", "property": "optical response and colour of a metal", "method": {"name": "r²SCAN", "program": "dft", "known_error": "In our tests on 21 metals, its reflectance near 633 nm missed the measured one by 4 percentage points in the median, but by 19 to 28 in copper, TiN and AuAl₂, and in an earlier test by 38 in VN."}, "notes": ["The spectrum is that of independent particles, without local fields or spin–orbit coupling. The free electrons' damping isn't calculated, but taken as 0.1 eV. The transitions between bands are smeared by 0.1 eV, and their lifetimes, which would smooth peaks and dips, are left out.", "A reflectance is a flat surface's at normal incidence, and the colour is that of its mirror reflection in daylight. They and ε are means over polarisations. The film is free-standing and has that mean ε, and the sunlight is AM1.5G. The sphere is far smaller than the wavelength, and a value for a range is a mean over photon energy.", "The lowest plasmon is taken as the first energy at which ε₁ rises through zero with an ε₂ under 2, or under 5 if that zero is sharp. The strongest peak of energy loss can lie far higher. Over 8 eV ε₁ often grazes zero, so the plasmon can be many eV wide, and another zero could have counted. Its energy hasn't been tested against measurement."], "structure": {"cell": {"a": 4.7, "b": 3.253, "c": 5.006, "beta": 90.7}, "sites": [["Rh", "1a", 0, 0, 0], ["Pt", "1a", 0.2603, 0, 0.5011], ["Pt", "1b", 0.4991, 0.5, 0.011], ["Pt", "1b", 0.7633, 0.5, 0.5106], ["B", "1a", 0.6269, 0, 0.7638], ["B", "1b", 0.1179, 0.5, 0.2433]], "relaxed_in": "r²SCAN", "starting_structure": "a calculated one from the Open Quantum Materials Database"}, "values": {"unscreened_plasma_energy_of_free_electrons_eV": 5.29, "least_unscreened_plasma_energy_over_polarisations_eV": 4.21, "polarisation_of_plasmon_and_onset": "in the direction in which the crystal conducts best", "lowest_plasmon_eV": 16.72, "interband_onset_eV": null, "reflectance_percent": {"450 nm": 44, "550 nm": 50, "633 nm": 50, "650 nm": 50}, "permittivity_at_633_nm": {"ε1": 2.4, "ε2": 18}, "interband_ε2": {"0.5 eV": 38, "0.75 eV": 18, "1 eV": 20, "1.25 eV": 19, "1.5 eV": 20, "2 eV": 18, "3 eV": 11, "5 eV": 10}, "colour_CIELAB": {"L*": 76, "a*": -1, "b*": 6, "C*": 6}, "sunlight_absorbed_by_an_opaque_piece_percent": 44, "daylight_through_a_10_nm_film_percent": 27, "width_of_hyperbolic_range_eV": 0.0, "absorption_of_a_small_sphere_in_water_um2_per_um3": {"400 to 700 nm": 16, "700 to 1350 nm": 6.3}, "mean_interband_ε2_from_800_to_2500_nm": 21}, "ground_state": {"method": "r²SCAN", "program": "dft", "energy_above_hull_meV_per_atom": 24, "magnetic_order": "none"}, "notes_on_the_results": {"notes": ["The free electrons' plasma energy is 5.29 eV (6.2 nearly perpendicular to the bc plane, 5.3 at 3° from c and 4.2 along b). The plasmon is given for light polarised in the direction in which the crystal conducts best. That polarisation's ε₁ first rises through zero at 1.77 eV, but with an ε₂ of 13 that is too damped to count as a plasmon. The lowest zero that is sharp, or has little loss, is the plasmon at 16.72 eV.", "For light polarised in the direction in which the crystal conducts best, the ε₂ of the transitions between bands is already over 1 at 0.3 eV, the lowest energy that is looked at, so no onset is given. A clear window, in which it stays under 1 just above the plasmon, is looked for only where the plasmon lies under 5 eV.", "At 633 nm, by axis, ε is −2.3 + 18i at 32° from c, 2.3 + 16i at 31° from a and 7.1 + 20i along b. Depending on the polarisation, the reflectance runs from 47 to 54%, a contrast of 7 points.", "The absorption of a small sphere of it in water has no strong, clear peak between 0.5 and 5 eV, but rises to 42 μm² per μm³ by 5 eV. The sphere's plasmon needs ε₁ near −3.5 and a small ε₂.", "From 0.86 eV to 2.84 eV, ε₁ is negative for one polarisation and positive for another, and that is the widest of several such stretches. But to count as hyperbolic it has to be larger in size than ε₂ in both, and no such range is 0.05 eV wide. Within that stretch it comes nearest at 1.34 eV, where ε is −10 + 12i perpendicular to the bc plane and 9.7 + 22i along b."]}, "run_times": {"this_property": ["r²SCAN single point with independent-particle optics (6 atoms, 784 k-points, 392-point k-mesh for the optics, 85 bands, k·p interpolation between the k-points): 71 s on 4 vCPUs (AMD EPYC)."]}}